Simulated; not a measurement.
{"formula": "SrB2S4", "space_group": "R-3", "property": "phonon spectrum", "method": {"name": "harmonic phonons by finite displacements in r²SCAN", "program": "The DFT code for the forces and phonopy 4.13 for the interpolation, with our own scripts for the force constants and sums", "known_error": "In our tests of r²SCAN on insulators without moments, the highest optical frequency at Γ, without any longitudinal shift, was typically 1.3% from the measured one (91 crystals) and the entropy at 298 K 1.2% (62), with nine in ten within about 6 and 4%, but one soft polar mode was 30% too low."}, "notes": ["The force constants are from frozen waves at 4 distinct wavevectors, on a superlattice that is at least 17 Å across.", "The LO–TO splitting is from Born charges and ε∞ found by perturbation theory with r²SCAN.", "The optical frequencies at Γ are without the shift of the longitudinal modes.", "The sums over the modes are given whether or not the crystal survives to each temperature, and leave out anharmonicity and thermal expansion.", "An instability between the calculated wavevectors could be missed, as could a weak one to a uniform strain.", "The Debye temperature is that of a Debye spectrum with the same mean frequency, and can lie far from the usual one, which rests on the sound waves.", "The dispersion's lines are in the reciprocal axes of the conventional cell, and run from Γ up to the wave that doubles the primitive cell. A point with * is interpolated, which is least sure for the lowest branches, and can make a real mode imaginary. At ζ = 0 the longitudinal modes have their shift for that direction.", "Wavevectors q are in the reciprocal axes of the conventional cell.", "The remaining notes are on the crystal's structure and ground state.", "A real form can lie above another if it is made at high pressure or temperature. DFT can also misrank two forms, as r²SCAN puts rutile above anatase, and hcp Co above bcc.", "The gap in r²SCAN is typically 20 to 30% too narrow, by our tests."], "caution": "Some of these results are doubtful; see the notes after them.", "structure": {"cell": {"a": 8.687, "c": 21.778}, "sites": [["Sr", "3a", 0, 0, 0], ["Sr", "6c", 0, 0, 0.1937], ["B", "18f", 0.0333, 0.2159, 0.5816], ["S", "18f", 0.0353, 0.2305, 0.4146], ["S", "18f", 0.0437, 0.28, 0.9072]], "relaxed_in": "r²SCAN", "starting_structure": "a measured one from the Crystallography Open Database"}, "values": {"has_imaginary_modes": null, "highest_frequency_cm-1": 965, "optical_frequencies_at_gamma_cm-1": [61, 61, 62, 62, 67, 67, 71, 74, 74, 79, 79, 79, 87, 87, 90, 108, 115, 136, 137, 137, 144, 144, 167, 170, 220, 220, 220, 220, 261, 261, 262, 262, 290, 290, 328, 329, 394, 400, 423, 423, 425, 425, 439, 440, 484, 484, 484, 484, 827, 828, 863, 863, 871, 871, 922, 928, 946, 946, 948, 948], "highest_longitudinal_frequency_at_gamma_cm-1": 964, "frequencies_at_zone_boundary_cm-1": {"q = (1/2, 0, 1/2)": [14, 40, 42, 53, 63, 63, 69, 73, 73, 77, 77, 78, 81, 86, 90, 103, 103, 108, 113, 114, 122, 136, 144, 150, 150, 158, 167, 220, 221, 222, 223, 247, 247, 256, 256, 292, 293, 326, 327, 393, 399, 422, 423, 425, 427, 439, 440, 484, 485, 487, 487, 828, 829, 859, 863, 875, 887, 930, 931, 946, 950, 951, 965], "q = (0, 0, 3/2)": [27, 27, 29, 29, 58, 58, 61, 67, 72, 72, 77, 77, 84, 84, 88, 94, 94, 94, 96, 117, 126, 128, 128, 150, 150, 177, 194, 219, 219, 220, 220, 261, 261, 262, 262, 289, 291, 327, 330, 394, 402, 422, 422, 426, 426, 439, 440, 484, 484, 484, 484, 827, 828, 859, 859, 876, 876, 924, 927, 942, 942, 953, 953], "q = (0, 1/2, 1)": [38, 43, 47, 51, 54, 61, 64, 68, 72, 77, 78, 82, 82, 88, 96, 100, 105, 107, 109, 114, 121, 137, 143, 144, 158, 158, 164, 219, 219, 223, 223, 247, 247, 256, 256, 292, 293, 326, 327, 393, 400, 421, 424, 426, 427, 439, 441, 484, 485, 487, 488, 828, 829, 861, 861, 874, 885, 928, 932, 944, 949, 956, 959]}, "dispersion_cm-1": {"(ζ, 0, 0)": {"ζ = 0": [0, 0, 0, 61, 62, 62, 62, 67, 67, 71, 74, 74, 79, 79, 79, 87, 90, 108, 114, 115, 136, 137, 138, 144, 144, 167, 170, 220, 220, 220, 231, 261, 262, 262, 262, 290, 290, 328, 329, 394, 400, 423, 423, 425, 425, 439, 440, 484, 484, 484, 484, 827, 828, 863, 871, 871, 893, 922, 928, 946, 948, 948, 964], "ζ = 3/4*": [34, 37, 43, 47, 53, 64, 67, 67, 71, 75, 76, 78, 81, 86, 89, 92, 93, 104, 105, 118, 121, 132, 137, 148, 153, 165, 179, 220, 221, 222, 224, 252, 253, 259, 259, 290, 293, 326, 329, 393, 401, 422, 423, 425, 427, 439, 440, 484, 484, 485, 486, 828, 828, 860, 866, 872, 881, 927, 929, 944, 945, 953, 959], "ζ = 3/2": [38, 43, 47, 51, 54, 61, 64, 68, 72, 77, 78, 82, 82, 88, 96, 100, 105, 107, 109, 114, 121, 137, 143, 144, 158, 158, 164, 219, 219, 223, 223, 247, 247, 256, 256, 292, 293, 326, 327, 393, 400, 421, 424, 426, 427, 439, 441, 484, 485, 487, 488, 828, 829, 861, 861, 874, 885, 928, 932, 944, 949, 956, 959]}, "(ζ, ζ, 0)": {"ζ = 0": [0, 0, 0, 61, 62, 62, 62, 67, 67, 71, 74, 74, 79, 79, 79, 87, 90, 108, 114, 115, 136, 137, 138, 144, 144, 167, 170, 220, 220, 220, 231, 261, 262, 262, 262, 290, 290, 328, 329, 394, 400, 423, 423, 425, 425, 439, 440, 484, 484, 484, 484, 827, 828, 863, 871, 871, 893, 922, 928, 946, 948, 948, 964], "ζ = 1/3*": [23, 40, 47, 56, 60, 62, 67, 72, 74, 77, 79, 83, 85, 94, 96, 98, 102, 106, 111, 115, 118, 139, 139, 152, 152, 158, 163, 219, 221, 221, 223, 250, 251, 252, 253, 292, 293, 325, 325, 393, 400, 422, 423, 426, 427, 439, 441, 485, 485, 487, 487, 828, 829, 860, 863, 874, 886, 929, 932, 945, 950, 955, 961], "ζ = 1/2": [38, 43, 47, 51, 54, 61, 64, 68, 72, 77, 78, 82, 82, 88, 96, 100, 105, 107, 109, 114, 121, 137, 143, 144, 158, 158, 164, 219, 219, 223, 223, 247, 247, 256, 256, 292, 293, 326, 327, 393, 400, 421, 424, 426, 427, 439, 441, 484, 485, 487, 488, 828, 829, 861, 861, 874, 885, 928, 932, 944, 949, 956, 959]}, "(0, 0, ζ)": {"ζ = 0": [0, 0, 0, 61, 61, 62, 62, 67, 67, 71, 74, 74, 79, 79, 87, 87, 87, 90, 108, 115, 137, 137, 140, 144, 144, 170, 196, 220, 220, 220, 220, 261, 261, 262, 262, 290, 290, 328, 329, 396, 400, 423, 423, 425, 425, 439, 440, 484, 484, 484, 484, 827, 828, 863, 863, 871, 871, 922, 928, 946, 946, 948, 948], "ζ = 3/4*": [14, 14, 37, 45, 45, 60, 60, 71, 71, 71, 77, 77, 82, 82, 88, 89, 91, 91, 104, 117, 131, 131, 132, 148, 148, 174, 195, 219, 219, 220, 220, 261, 261, 262, 262, 289, 291, 328, 329, 395, 401, 422, 422, 425, 425, 439, 440, 484, 484, 484, 484, 827, 828, 860, 860, 874, 874, 923, 928, 943, 943, 952, 952], "ζ = 3/2": [27, 27, 29, 29, 58, 58, 61, 67, 72, 72, 77, 77, 84, 84, 88, 94, 94, 94, 96, 117, 126, 128, 128, 150, 150, 177, 194, 219, 219, 220, 220, 261, 261, 262, 262, 289, 291, 327, 330, 394, 402, 422, 422, 426, 426, 439, 440, 484, 484, 484, 484, 827, 828, 859, 859, 876, 876, 924, 927, 942, 942, 953, 953]}}, "density_of_states": {"bin_width_cm-1": 50, "percent_of_modes": [5, 21, 12, 5, 8, 8, 3, 2, 10, 6, 0, 0, 0, 0, 0, 0, 3, 6, 6, 3]}, "mean_frequency_cm-1": 346, "mean_frequency_by_element_cm-1": {"Sr": 87, "B": 653, "S": 257}, "debye_temperature_of_the_mean_frequency_K": 663, "widest_gap_cm-1": 339, "branch_groups": [{"branches": 27, "range_cm-1": [0, 196], "kinetic_energy_percent": {"S": 62, "Sr": 33}}, {"branches": 4, "range_cm-1": [219, 231], "kinetic_energy_percent": {"S": 95}}, {"branches": 4, "range_cm-1": [247, 262], "kinetic_energy_percent": {"S": 86, "B": 13}}, {"branches": 2, "range_cm-1": [289, 293], "kinetic_energy_percent": {"S": 87, "B": 12}}, {"branches": 2, "range_cm-1": [325, 330], "kinetic_energy_percent": {"S": 87, "B": 12}}, {"branches": 2, "range_cm-1": [393, 402], "kinetic_energy_percent": {"B": 79, "S": 21}}, {"branches": 4, "range_cm-1": [421, 427], "kinetic_energy_percent": {"B": 92}}, {"branches": 2, "range_cm-1": [439, 441], "kinetic_energy_percent": {"S": 96}}, {"branches": 4, "range_cm-1": [484, 488], "kinetic_energy_percent": {"S": 99}}, {"branches": 2, "range_cm-1": [827, 829], "kinetic_energy_percent": {"B": 78, "S": 22}}, {"branches": 4, "range_cm-1": [859, 893], "kinetic_energy_percent": {"B": 83, "S": 17}}, {"branches": 2, "range_cm-1": [922, 933], "kinetic_energy_percent": {"B": 87, "S": 13}}, {"branches": 4, "range_cm-1": [942, 965], "kinetic_energy_percent": {"B": 86, "S": 14}}], "zero_point_energy_meV_per_atom": 64.3, "vibrational_free_energy_meV_per_atom": {"50 K": 64, "100 K": 60, "200 K": 44, "298 K": 21, "600 K": -88, "1000 K": -286}, "vibrational_entropy_J_per_K_mol_atoms": {"50 K": 4.0, "100 K": 10.0, "200 K": 19.5, "298 K": 26.6, "600 K": 41.4, "1000 K": 53.5}, "isochoric_heat_capacity_J_per_K_mol_atoms": {"50 K": 6.3, "100 K": 11.1, "200 K": 16.3, "298 K": 19.1, "600 K": 22.8, "1000 K": 24.1}, "isochoric_specific_heat_at_298_K_J_per_g_K": 0.564, "mean_on_site_force_constant_N_per_m": {"Sr": 48, "B": 327, "S": 205}, "rms_displacement_along_one_axis_at_298_K_Å": null, "rms_displacement_along_one_axis_at_0_K_Å": null, "rms_displacement_by_axis_at_298_K_Å": null}, "ground_state": {"method": "r²SCAN", "program": "dft", "energy_above_hull_meV_per_atom": 13, "magnetic_order": "none"}, "notes_on_the_results": {"notes": ["The zone's boundary is listed only where a wave doubles the cell. The softest mode there has 50% of its kinetic energy on S and 47% on Sr.", "A mode at Γ or on the zone's boundary is too soft, beside the calculation's noise, to be sure of its frequency or that it's real, so the displacements are unsettled and may be far off, and the sums at 50 to 200 K are less sure than the rest.", "The remaining notes are on the crystal's structure and ground state.", "The crystal lies 13 meV per atom above another structure of this formula, a measured one (COD 4027828) in space group P2_1/c."]}, "run_times": {"this_property": ["r²SCAN single point (21 atoms, 4×4×4 k-mesh): 23 s on 4 vCPUs (AMD EPYC).", "r²SCAN single point, 99 runs: from 14 s (21 atoms, 4×4×4 k-mesh) to 95 s (42 atoms, 32 k-points) on 16 vCPUs (AMD EPYC), summing to 72 min.", "r²SCAN DFPT permittivity and Born charges with their ground state (21 atoms, 3×3×3 k-mesh, further k-points of its own for the field's response): 15 s on 16 vCPUs (AMD EPYC).", "phonopy, phonon spectrum and thermal properties from given force constants (21 atoms): 9 s on 4 vCPUs (AMD EPYC).", "phonopy, phonon density of states from given force constants (21 atoms): 5 s on 4 vCPUs (AMD EPYC).", "phonopy, phonon dispersion from given force constants (21 atoms): 3 s on 4 vCPUs (AMD EPYC).", "Together these used 19 vCPU-hours."]}}